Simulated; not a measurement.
{"formula": "AgCd2IO6", "space_group": "R3", "property": "orbital make-up of the electronic states", "method": {"name": "r²SCAN, with Löwdin's projections of the states", "program": "our DFT code", "known_error": "In our tests on 61 crystals, our DFT code and VASP agreed within 0.05 eV on a centre and 1 point on a share nine times in ten, but another choice of orbitals often changes a share by 10 to 60% of itself, and typically moves a centre by 0.1 eV, or by 0.3 for an early metal's d and 0.7 for a metal's p."}, "notes": ["Our DFT code projects the states on free atoms' orbitals, made orthogonal by Löwdin's method, and our own script averages over energy, so counts and shares are approximate.", "A shell's centre is the mean energy of the middle 80% of its filled states, over all its element's atoms, and its marks are the means around their 10% and 90% points. Its count includes its share of the bonds, so a formally empty shell has one too.", "What a shell has below the lowest energy that is counted, as in the 2s bands of N, O and F, is left out, so its count can be short.", "In our tests against measurement (in arXiv:1505.05245 and arXiv:2007.11150), r²SCAN put the d states of Zn and Cd 1.6 to 3.2 eV too high.", "Energies are from the valence-band top, and states are counted down to −12 eV, or −17 for Cd 4d. A shell may have gaps between its marks, so its centre is a mean and needn't be a level. Weight in a distant band can pull a mark far out, and the centre too.", "The shares of the highest filled and the lowest empty state are means over any states that are degenerate with them. Those within 0.3 eV can differ, since a flatter band nearby can outweigh that state.", "These states are calculated without spin–orbit coupling, which would split I 5p.", "The remaining notes are on the crystal's structure and ground state.", "r²SCAN puts Cu's and Ag's filled d levels too high, so such a compound's gap is typically 0.8 to 1.5 eV too narrow, and can close."], "caution": "Some of these results are doubtful; see the notes after them.", "structure": {"cell": {"a": 5.652, "c": 14.612}, "sites": [["Ag", "3a", 0, 0, 0], ["Cd", "3a", 0, 0, 0.2178], ["Cd", "3a", 0, 0, 0.7369], ["I", "3a", 0, 0, 0.5227], ["O", "9b", 0.0628, 0.3745, 0.119], ["O", "9b", 0.0697, 0.671, 0.2698]], "relaxed_in": "r²SCAN", "starting_structure": "a calculated one from the Alexandria database"}, "values": {"filled_shells": {"Ag 4d": {"electrons_per_atom": 9.9, "centre_eV": -1.45, "lower_mark_eV": -3.4, "upper_mark_eV": -0.2}, "Cd 4d": {"electrons_per_atom": 9.9, "centre_eV": -7.07, "lower_mark_eV": -7.8, "upper_mark_eV": -5.3}, "I 5p": {"electrons_per_atom": 1.5, "centre_eV": -6.86, "lower_mark_eV": -8.0, "upper_mark_eV": -4.6}, "O 2p": {"electrons_per_atom": 5.1, "centre_eV": -3.25, "lower_mark_eV": -7.0, "upper_mark_eV": -1.0}}, "shares_within_0.3_eV_of_the_valence_band_top_percent": {"Ag 4d": 52, "O 2p": 44, "Cd 4d": 1, "the rest": 3}, "shares_within_0.3_eV_of_the_conduction_band_bottom_percent": {"O 2p": 21, "Ag 4d": 1, "the rest": 78}, "shares_of_the_highest_filled_state_percent": {"Ag 4d": 50, "O 2p": 47, "Cd 4d": 1, "the rest": 2}, "shares_of_the_lowest_empty_state_percent": {"O 2p": 15, "the rest": 84}}, "ground_state": {"method": "r²SCAN", "program": "our DFT code", "energy_above_hull_meV_per_atom": 5, "magnetic_order": "none"}, "notes_on_the_results": {"notes": ["The rest of the states lies in shells that aren't named, such as most elements' outer s, or in no orbital, as between the atoms. At the conduction-band bottom it is so large that the named shells are a poor description. Most metals' empty p shells aren't projected on, so their neighbours' counts and shares take in part of that weight."]}, "run_times": {"this_property": ["Our DFT code, r²SCAN single point with density of states (10 atoms, 7×7×7 k-mesh, 12×12×12 k-mesh for the density of states): 37 s on 16 vCPUs (Intel Xeon)."]}}